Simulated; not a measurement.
{"formula": "K2AgVS4", "space_group": "Fddd", "property": "band gap under pressure", "method": {"name": "r²SCAN+rVV10, from cells of slightly less and more volume with the shape and atoms relaxed, at 0 K", "program": "dft", "known_error": "In our tests of r²SCAN on nine mostly stiff crystals without moments, the gap's dE/d ln V was on average 1.0 eV from the measured one and its dE/dP 7 meV per GPa, though a soft crystal's error per GPa can be many times that."}, "notes": ["The remaining notes are on the crystal's structure and ground state.", "r²SCAN+rVV10 puts Cu's and Ag's filled d levels too high, so such a compound's gap is typically 0.6 to 1.1 eV too narrow, and can close."], "caution": "Some of these results are doubtful; see the notes after them.", "values": {"gap_slope_with_pressure_meV_per_GPa": -2.9, "gap_slope_with_log_volume_eV": 0.06, "least_direct_gap_slope_with_log_volume_eV": 0.19, "hydrostatic_bulk_modulus_GPa": 22.3}, "structure": {"origin_choice": 2, "cell": {"a": 5.765, "b": 12.811, "c": 21.943}, "sites": [["K", "16g", 0.125, 0.125, 0.443], ["Ag", "8a", 0.125, 0.125, 0.125], ["V", "8b", 0.125, 0.125, 0.625], ["S", "32h", 0.0787, 0.2733, 0.9332]], "relaxed_in": "r²SCAN+rVV10", "starting_structure": "a measured one from the Crystallography Open Database"}, "ground_state": {"method": "r²SCAN+rVV10", "program": "dft", "energy_above_hull_meV_per_atom": 0, "band_gap_eV": 1.53, "magnetic_order": "none"}, "notes_on_the_results": {"notes": ["With 2% less and more volume (steps of 0.02 in ln V), and the shape and atoms relaxed, the pressure changes by +0.47 and −0.42 GPa, which is a bulk modulus of 22.3 GPa. Each 1% of volume changes a by 0.15%, b by 0.43% and c by 0.42%.", "The r²SCAN+rVV10 gap changes by −1 meV when squeezed and by +1 meV when stretched, so dE/d ln V is 0.06 eV and dE/dP is −2.9 meV per GPa.", "The least direct gap changes by −4 meV when squeezed and by +4 meV when stretched, so its dE/d ln V is 0.19 eV and its dE/dP is −8.4 meV per GPa.", "Its elastic constants didn't settle whether the structure is mechanically stable, and these results are for it with its symmetry kept.", "A slope of under 1 eV in the volume is within the method's error, so even its sign is unsure."]}, "run_times": {"this_property": ["r²SCAN+rVV10 relaxation in a fixed cell, 6 runs (16 atoms, 120 k-points): from 11 s (1 step) to 23 s (3 steps) on 16 vCPUs (AMD EPYC), summing to 1.8 min.", "r²SCAN+rVV10 single point with band energies, 3 runs (16 atoms): from 7 s (20 k-points, bands at 24 k-points) to 12 s (32 k-points, bands at 44 k-points) on 16 vCPUs (AMD EPYC), summing to 30 s.", "Together these used 36 vCPU-minutes."]}}